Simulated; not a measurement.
{"formula": "YAg3F7", "space_group": "Cm", "property": "Bader charges", "method": {"name": "r²SCAN, with Bader's analysis of the density", "program": "our DFT code", "known_error": "In our tests on over 100 crystals, our DFT code's and VASP's mean charges of an element differed by 0.01 e in the median, and by about 0.3 e at most, in perchlorates, where our DFT code's match a calculation with all the electrons."}, "notes": ["A Bader charge is not an oxidation state: in a salt it's usually smaller, and in an alloy it also counts how the atoms share the space.", "Our own script averages the atoms' charges, and gives any maximum of the density on a bond between two like atoms of a non-metal or metalloid to those atoms.", "Electrons between the atoms, as in an electride, count as an atom's unless the density has a maximum there.", "The remaining notes are on the crystal's structure and ground state.", "Without a U, r²SCAN can turn an insulating oxide or halide with moments into a metal.", "r²SCAN can give a metal moments that are too large, or that the real one lacks, and can choose the wrong order."], "caution": "The crystal's structure or ground state is in some doubt; see the notes after the results.", "values": {"mean_charges_e": {"Ag": 0.98, "Y": 2.39, "F": -0.76}, "mean_basin_volumes_Å3": {"Ag": 18.7, "Y": 12.2, "F": 14.0}}, "structure": {"cell": {"a": 8.05, "b": 7.636, "c": 6.444, "beta": 122.92}, "sites": [["Ag", "2a", 0, 0, 0], ["Ag", "4b", 0.0059, 0.2676, 0.4922], ["Y", "2a", 0.4503, 0, 0.9572], ["F", "2a", 0.1223, 0, 0.6839], ["F", "2a", 0.3344, 0, 0.213], ["F", "2a", 0.6806, 0, 0.8762], ["F", "4b", 0.1118, 0.2884, 0.2317], ["F", "4b", 0.3825, 0.2403, 0.7298]], "relaxed_in": "r²SCAN", "starting_structure": "a calculated one from the Alexandria database"}, "ground_state": {"method": "r²SCAN", "program": "our DFT code", "energy_above_hull_meV_per_atom": 70, "magnetic_order": "ferromagnetic", "kind_of_order_is_decided_in_this_method": false}, "notes_on_the_results": {"notes": ["The remaining notes are on the crystal's structure and ground state.", "Started from a learned potential's guess instead, DFT relaxes the crystal into another form, with space group Cm and 15.08 Å³ per atom, which is 5 meV per atom lower, and which the energy above the hull doesn't count.", "The magnetic order is undecided, since the lowest states are too close to rank with confidence.", "The ground state's Fermi level lies about 0.2 eV below a gap of about 2.3 eV, with 1 hole between them for every 11 atoms."]}, "run_times": {"this_property": ["Our DFT code, r²SCAN single point with Bader charges (11 atoms, 600 k-points, spin-polarised): 74 s on 16 vCPUs (AMD EPYC)."]}}